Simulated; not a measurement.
{"formula": "Sr3P", "space_group": "R-3m", "property": "optical response and colour of a metal", "method": {"name": "r²SCAN+rVV10", "program": "dft", "known_error": "In our tests on 21 metals, its reflectance near 633 nm missed the measured one by 4 percentage points in the median, but by 19 to 28 in copper, TiN and AuAl₂, and in an earlier test by 38 in VN."}, "notes": ["The spectrum is that of independent particles, without local fields or spin–orbit coupling. The free electrons' damping isn't calculated, but taken as 0.1 eV. The transitions between bands are smeared by 0.1 eV, and their lifetimes, which would smooth peaks and dips, are left out.", "A reflectance is a flat surface's at normal incidence, and the colour is that of its mirror reflection in daylight. They and ε are means over polarisations. The film is free-standing and has that mean ε, and the sunlight is AM1.5G. The sphere is far smaller than the wavelength, and a value for a range is a mean over photon energy. The dip is the lowest clear local minimum from 390 to 750 nm, and its place is only rough.", "These are the figures of the magnetic order that is given, and can change much with that order. The plasma energy and colour can be far off if the moments are false.", "The lowest plasmon is taken as the first energy at which ε₁ rises through zero with an ε₂ under 2, or under 5 if that zero is sharp. The strongest peak of energy loss can lie far higher. Over 8 eV ε₁ often grazes zero, so the plasmon can be many eV wide, and another zero could have counted. Its energy hasn't been tested against measurement."], "caution": "The crystal's structure or ground state is in some doubt; see the notes after the results.", "structure": {"cell": {"a": 4.428, "c": 32.376}, "sites": [["Sr", "3a", 0, 0, 0], ["Sr", "6c", 0, 0, 0.2149], ["P", "3b", 0, 0, 0.5]], "relaxed_in": "r²SCAN+rVV10", "starting_structure": "a calculated one from the Alexandria database"}, "values": {"unscreened_plasma_energy_of_free_electrons_eV": 1.83, "least_unscreened_plasma_energy_over_polarisations_eV": 1.22, "polarisation_of_plasmon_and_onset": "across c", "lowest_plasmon_eV": 9.32, "interband_onset_eV": null, "reflectance_percent": {"450 nm": 18, "550 nm": 29, "633 nm": 28, "650 nm": 31}, "permittivity_at_633_nm": {"ε1": 0.17, "ε2": 5.5}, "dip_in_reflectance": {"wavelength_nm": 440, "reflectance_percent": 18}, "interband_ε2": {"0.5 eV": 21, "0.75 eV": 15, "1 eV": 11, "1.25 eV": 7.2, "1.5 eV": 6.9, "2 eV": 5.4, "3 eV": 3.9, "5 eV": 3.2}, "colour_CIELAB": {"L*": 59, "a*": -5, "b*": 13, "C*": 14}, "sunlight_absorbed_by_an_opaque_piece_percent": 62, "daylight_through_a_10_nm_film_percent": 64, "width_of_hyperbolic_range_eV": 0.0, "absorption_of_a_small_sphere_in_water_um2_per_um3": {"400 to 700 nm": 27, "700 to 1350 nm": 18}, "mean_interband_ε2_from_800_to_2500_nm": 11}, "ground_state": {"method": "r²SCAN+rVV10", "program": "dft", "energy_above_hull_meV_per_atom": 75, "magnetic_order": "ferromagnetic", "kind_of_order_is_decided_in_this_method": false}, "notes_on_the_results": {"notes": ["The free electrons' plasma energy is 1.83 eV (2.1 across c and 1.2 along c). The plasmon is given for light polarised across c, where the crystal conducts best. That polarisation's ε₁ first rises through zero at 1.92 eV, but with an ε₂ of 2.6 that is too damped to count as a plasmon. With such a loss a zero counts only if its width is under a fifth of its energy, and this one's width is 0.69 eV. The lowest zero that is sharp, or has little loss, is the plasmon at 9.32 eV. By axis, the lowest plasmons are: none under 8 eV (a zero at 1.92 eV is too damped) across c and 7.20 eV (a zero at 0.42 eV is too damped) along c.", "Up to 8 eV, the mean ε₂ of the transitions between bands has local peaks of 4.2 at 3.4 eV, 3.5 at 5.4 eV and 3.1 at 6.7 eV. For light polarised across c, the ε₂ of the transitions between bands is already over 1 at 0.3 eV, the lowest energy that is looked at, so no onset is given. A clear window, in which it stays under 1 just above the plasmon, is looked for only where the plasmon lies under 5 eV.", "At 633 nm, by axis, ε is 0.26 + 2.6i across c and −0.02 + 11i along c. Depending on the polarisation, it reflects 20% across c and 44% along c, a contrast of 24 points.", "Between 0.5 and 5 eV, a small sphere of it in water absorbs with its most prominent peak at 3.72 eV, where its cross-section for each volume is 55 μm² per μm³ and ε is −0.20 + 3.7i for the polarisation that absorbs most. The sphere's plasmon needs ε₁ near −3.5 and a small ε₂.", "From 0.42 eV to 1.92 eV, ε₁ is negative for one polarisation and positive for another, and that is the widest of several such stretches. But to count as hyperbolic it has to be larger in size than ε₂ in both, and no such range is 0.05 eV wide. Within that stretch it comes nearest at 1.20 eV, where ε is −6.8 + 7.8i across c and 11 + 7.6i along c.", "The remaining notes are on the crystal's structure and ground state.", "The magnetic order is undecided, since no order with opposed spins was tried. DFT often gives a metal weak moments that the real one lacks, so this one's may not be real."]}, "run_times": {"this_property": ["r²SCAN+rVV10 single point with independent-particle optics (4 atoms, 1,350 k-points, 81 bands, k·p interpolation between the k-points, spin-polarised): 41 s on 16 vCPUs (AMD EPYC)."]}}